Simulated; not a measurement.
{"formula": "Y2NiRh2", "space_group": "Immm", "property": "relaxed structure and formation energy", "method": {"name": "r²SCAN", "program": "dft", "known_error": "On alloys and other crystals with few anions or none in our tests, it missed measured formation enthalpies by 0.05 eV per atom and volumes by 1.5% on average. Its competing phases and elements may have used any of our builds. Put on one zero, their energies agreed within 0.13 meV per atom in nine of ten, but about one magnetic run in fifty ended in another state."}, "notes": ["A learned potential took the relaxation's first steps, and DFT finished it. No distortion of lower symmetry was looked for, except any that an order of spins or orbitals brings, so the crystal may be unstable against one.", "The hull is built from a list of measured and predicted phases of these elements, in the same method. Most of those were relaxed by a learned potential and then loosely by DFT, which in a few left the potential's cell as it was.", "In our tests the cohesive energies of 22 transition metals missed by 0.4 eV per atom on average, and a compound carries its elements' errors in proportion.", "The states at the Fermi level are averaged over about 0.1 eV.", "The formation energy is relative to hcp Y (ferromagnetic in r²SCAN, unlike the real metal; the moments lower that metal by about 40 meV per Y atom), ferromagnetic fcc Ni and fcc Rh.", "Our list of phases has no other structure of this formula, so none was compared."], "values": {"formation_energy_eV_per_atom": -0.655, "energy_above_hull_meV_per_atom": 67, "cohesive_energy_eV_per_atom": 5.41, "band_gap_eV": 0.0, "states_at_fermi_level_per_eV_per_atom": 0.47, "unenhanced_sommerfeld_coefficient_mJ_per_K2_per_mol_of_atoms": 1.12, "density_g_per_cm3": 7.78, "volume_Å3_per_atom": 18.89, "magnetic_order": "none", "dimensions_of_bonding": 3, "is_polar": false, "nearest_neighbours_Å": {"Ni–Rh": 2.51, "Y–Rh": 2.81}, "neighbours": {"Y": "6 Rh (2 at 2.81 and 4 at 2.99 Å), 4 Ni (2 at 3.21 and 2 at 3.22 Å) and 5 Y (1 at 3.28 and 4 at 3.56 Å)", "Ni": "4 Rh at 2.51 Å and 8 Y (4 at 3.21 and 4 at 3.22 Å) [distorted icosahedron]", "Rh": "2 Ni at 2.51 Å, 2 Rh at 2.76 and 2.79 Å and 6 Y (2 at 2.81 and 4 at 2.99 Å)"}, "lowest_mixture_of_other_formulas": [{"formula": "YRh", "space_group": "Pm-3m", "share_of_atoms": 0.6, "formation_energy_eV_per_atom": -0.874, "structure_is_from": "the Materials Project"}, {"formula": "YNi5", "space_group": "P6/mmm", "share_of_atoms": 0.2, "formation_energy_eV_per_atom": -0.292, "structure_is_from": "the Materials Project"}, {"formula": "Y2NiRh3", "space_group": "R-3m", "share_of_atoms": 0.2, "formation_energy_eV_per_atom": -0.695, "structure_is_by_analogy": true}], "energy_above_that_mixture_meV_per_atom": 67}, "structure": {"cell": {"a": 4.174, "b": 5.549, "c": 8.157}, "sites": [["Y", "4i", 0, 0, 0.2992], ["Ni", "2b", 0, 0.5, 0.5], ["Rh", "4g", 0, 0.2517, 0]], "relaxed_in": "r²SCAN", "before_relaxation": {"source": "a calculated one from the Alexandria database", "space_group": "Immm", "cell": {"a": 4.2, "b": 5.617, "c": 8.22}, "sites": [["Y", "4i", 0, 0, 0.2982], ["Ni", "2b", 0, 0.5, 0.5], ["Rh", "4g", 0, 0.255, 0]]}}, "notes_on_the_results": {"notes": ["No lower state came from starting with parallel or opposed spins."]}, "run_times": {"relaxation_and_ground_state": ["The learned potential PET-OMat, first guess at the structure, which DFT may not use (5 atoms): 10 s on 4 vCPUs (AMD EPYC).", "r²SCAN single point, 8 runs: from 6 s (5 atoms, 432 k-points, light settings) to 27 s (10 atoms, 216 k-points, spin-polarised, light settings) on 4 vCPUs, summing to 1.7 min.", "r²SCAN single point, 3 runs (10 atoms, spin-polarised, light settings): from 15 s (288 k-points) to 18 s (216 k-points) on 16 vCPUs (AMD EPYC), summing to 50 s.", "r²SCAN relaxation (5 atoms, 576 k-points, 7 steps): 28 s on 4 vCPUs (AMD EPYC).", "r²SCAN single point with band energies (5 atoms, 576 k-points, bands at 331 k-points): 19 s on 4 vCPUs (Intel Xeon).", "Together these used 24 vCPU-minutes."]}}